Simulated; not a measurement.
{"formula": "WO3", "space_group": "P2_1/c", "property": "lattice thermal conductivity", "of": {"temperature_K": 300}, "method": {"name": "the phonons' Boltzmann equation with three-phonon, four-phonon and isotope scattering, and wave-like tunnelling between branches, on forces from r²SCAN", "program": "The DFT code, phono3py 4.13 and FourPhonon 1.3, with our own scripts for the force constants", "known_error": "In our test of r²SCAN near 300 K on 44 crystals that are bonded in three dimensions, it lay typically 13% above single crystals' measured values and 50% above polycrystals', and one in ten was off by a factor of 2."}, "notes": ["The conductivity is a mean over directions, for the perfect lattice as it is at 0 K, whether or not that survives to this temperature.", "The force constants were fitted to the forces in 86 randomly displaced supercells, with Born charges found by perturbation theory with r²SCAN.", "The strongest bonds set the cubic forces' share, which says little of a loosely held atom.", "The carriers' medians are weighted by the heat that each mode carries, and that of the free path needn't be the product of the other two. These medians follow whichever modes still carry the heat, so more scattering can raise them.", "Branches are counted from the lowest at each wavevector.", "The phonons' mesh has 405 wavevectors, and a listed mode's share of the heat is that of all its equivalent wavevectors together. The modes nearest Γ also stand for the longer waves that the mesh misses, so their shares, and those of the lowest frequencies, depend on the mesh.", "Tunnelling between branches is in the conductivity, and is left out of the shares of the heat and of the medians. Tunnelling isn't calculated again for any figure in grains, with one isotope or without four-phonon scattering.", "The grains' walls are taken to scatter every phonon.", "Wavevectors q are in the reciprocal axes of the conventional cell.", "The values leave out spin–orbit coupling.", "The remaining notes are on the crystal's structure and ground state.", "The gap in r²SCAN is typically 20 to 30% too narrow, by our tests."], "values": {"conductivity_W_per_m_K": 8.5, "conductivity_by_axis_W_per_m_K": {"a": 11, "b": 8.3, "c": 6.2}, "isotopically_pure_conductivity_W_per_m_K": 8.6, "conductivity_in_100_nm_grains_W_per_m_K": 7.0, "lattice_thermal_diffusivity_mm2_per_s": 3.8, "isochoric_heat_capacity_MJ_per_m3_K": 2.27, "heat_carriers": {"median_free_path_nm": 17, "median_speed_km_per_s": 2.9, "median_lifetime_ps": 4.9, "percent_of_heat_capacity_that_carries_half_the_heat": 5.1}, "frequency_below_which_heat_is_carried_cm-1": {"50%": 85, "90%": 277}, "percent_of_heat_by_frequency_cm-1": {"0 to 50": 21, "50 to 100": 40, "100 to 150": 19, "150 to 200": 5, "200 to 250": 3, "250 to 300": 3, "300 to 350": 3, "350 to 400": 2, "over 400": 3}, "percent_of_heat_by_branch": {"1": 20, "2": 18, "3": 16, "4": 9, "5": 7, "6": 5, "7 to 48": 25}, "modes_that_carry_the_most_heat": [{"branch": 1, "at": "q = (1/9, 0, 0)", "equivalent_wavevectors": 2, "frequency_cm-1": 19, "speed_km_per_s": 2.8, "lifetime_ps": 88, "percent_of_heat": 1.4}, {"branch": 1, "at": "q = (0, 0, 1/5)", "equivalent_wavevectors": 2, "frequency_cm-1": 21, "speed_km_per_s": 2.9, "lifetime_ps": 58, "percent_of_heat": 1.3}, {"branch": 3, "at": "q = (1/9, 0, 0)", "equivalent_wavevectors": 2, "frequency_cm-1": 33, "speed_km_per_s": 5.1, "lifetime_ps": 24, "percent_of_heat": 1.2}, {"branch": 2, "at": "q = (0, 0, 1/5)", "equivalent_wavevectors": 2, "frequency_cm-1": 23, "speed_km_per_s": 2.6, "lifetime_ps": 69, "percent_of_heat": 1.2}, {"branch": 2, "at": "q = (1/9, 1/9, 0)", "equivalent_wavevectors": 4, "frequency_cm-1": 26, "speed_km_per_s": 2.7, "lifetime_ps": 36, "percent_of_heat": 1.0}, {"branch": 1, "at": "q = (1/9, 1/9, 0)", "equivalent_wavevectors": 4, "frequency_cm-1": 24, "speed_km_per_s": 2.8, "lifetime_ps": 31, "percent_of_heat": 0.9}, {"branch": 3, "at": "q = (1/9, 1/9, 0)", "equivalent_wavevectors": 4, "frequency_cm-1": 49, "speed_km_per_s": 5.7, "lifetime_ps": 7.1, "percent_of_heat": 0.8}, {"branch": 3, "at": "q = (0, 1/9, 1/5)", "equivalent_wavevectors": 4, "frequency_cm-1": 44, "speed_km_per_s": 4.4, "lifetime_ps": 10, "percent_of_heat": 0.8}], "heat_capacity_weighted_anharmonic_linewidth_percent_of_frequency": 1.7, "cubic_forces_at_classical_thermal_displacements_percent_of_harmonic": 13, "four_phonon_percent_of_heat_carrying_phonons_scattering": 7, "tunnelling_percent_of_conductivity": 6}, "structure": {"cell": {"a": 5.285, "b": 5.193, "c": 7.741, "beta": 91.37}, "sites": [["W", "4e", 0.2458, 0.2351, 0.2139], ["O", "4e", 0.0394, 0.5371, 0.2827], ["O", "4e", 0.2482, 0.1848, 0.4941], ["O", "4e", 0.4688, 0.5314, 0.7173]], "relaxed_in": "r²SCAN", "starting_structure": "a calculated one from the Materials Project"}, "ground_state": {"method": "r²SCAN", "program": "dft", "energy_above_hull_meV_per_atom": 0, "magnetic_order": "none"}, "notes_on_the_results": {"notes": ["The conductivity would be 7% higher without four-phonon scattering, and 4% lower in the relaxation-time approximation.", "Our own correction for the longest sound waves, which phono3py's mesh samples poorly, gives 6% of the conductivity.", "A separate calculation of its harmonic spectrum, by frozen waves, found no imaginary mode at its own wavevectors."]}, "run_times": {"this_property": ["Drawing of randomly displaced supercells: 2 s on 4 vCPUs (Intel Xeon).", "r²SCAN single point, 62 runs: from 7 s (48 atoms, 9 k-points) to 33 s (80 atoms, 4 k-points) on 16 vCPUs, summing to 16 min.", "r²SCAN single point, 28 runs: from 16 s (48 atoms, 6 k-points) to 41 s (64 atoms, 4 k-points) on 4 vCPUs (AMD EPYC), summing to 13 min.", "r²SCAN DFPT permittivity and Born charges with their ground state (16 atoms, 72 k-points, 288-point k-mesh for the field's response in a reduced basis): 3.9 min on 16 vCPUs (AMD EPYC).", "phono3py and FourPhonon, phonon Boltzmann transport with three-phonon scattering and randomly sampled four-phonon processes, after a fit of force constants to given forces (16 atoms, 405 three-phonon q-points): 5.4 min on 16 vCPUs (Intel Xeon).", "Together these used 7.5 vCPU-hours."]}}